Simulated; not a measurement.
{"formula": "Ge2As2Te5", "space_group": "P-3m1", "property": "pair of antisites", "of": {"defect": "two of As, Ge and Te on each other's sites", "charge": 0}, "method": {"name": "r²SCAN+rVV10 supercell, relaxed in a fixed cell", "program": "dft", "known_error": "It wasn't checked against measurement; in seven tests a larger cell changed it by up to 0.34 eV, and may change it by more where the two atoms aren't neighbours or leave their sites."}, "notes": ["Only the neutral defect was calculated, though in a crystal with a gap a charged one may cost less.", "The values leave out spin–orbit coupling.", "The remaining notes are on the crystal's structure and ground state.", "The ground state's two gaps alone don't show whether spin–orbit coupling has inverted the bands.", "With spin–orbit coupling a gap in r²SCAN+rVV10 is usually too narrow, unless the bands are inverted, so it needn't be nearer the real one than the gap without."], "caution": "The crystal's structure or ground state is in some doubt; see the notes after the results.", "values": {"energy_to_exchange_two_nearby_atoms_eV": null}, "structure": {"cell": {"a": 4.117, "c": 16.731}, "sites": [["Ge", "2d", "1/3", "2/3", 0.1054], ["As", "2c", 0, 0, 0.3182], ["Te", "1a", 0, 0, 0], ["Te", "2d", "1/3", "2/3", 0.4103], ["Te", "2d", "1/3", "2/3", 0.7925]], "relaxed_in": "r²SCAN+rVV10", "starting_structure": "a calculated one from the Materials Project"}, "ground_state": {"method": "r²SCAN+rVV10", "program": "dft", "energy_above_hull_meV_per_atom": 30, "magnetic_order": "none"}, "notes_on_the_results": {"notes": ["Its energy isn't settled. The crystal itself has a lower form, into which the defect lets it relax. With both atoms back on their own sites, the supercell of 63 atoms relaxes to 4 meV per atom under the crystal, or 0.23 eV in all. There As has moved furthest, by 0.23 Å, and to within 0.1 Å the space group is C2. In a supercell of 63 atoms that repeats every 10.9 Å, the calculation gave 0.08 eV for the exchange of As–Ge (4.28 Å). The swap is set against the supercell relaxed without it, which lies 0.23 eV under the undistorted crystal. A lone swap's energy in this crystal may be very different, so nothing here counts as a value. A learned potential (PET-OMat) gave DFT its first guess.", "The remaining notes are on the crystal's structure and ground state.", "In r²SCAN+rVV10, a gap as narrow as this crystal's is often half the real one, or less."]}, "run_times": {"this_property": ["The learned potential PET-OMat, relaxations of a supercell with an antisite pair (63 atoms, 7 defect positions): 46 s on 16 vCPUs (AMD EPYC).", "r²SCAN+rVV10 relaxation in a fixed cell, 5 runs (63 atoms, 9 k-points): from 89 s (7 steps) to 3.6 min (11 steps) on 16 vCPUs (AMD EPYC), summing to 13 min.", "r²SCAN+rVV10 single point, 10 runs (63 atoms): from 54 s (9 k-points, spin-polarised) to 2.5 min (24 k-points) on 16 vCPUs (AMD EPYC), summing to 16 min.", "r²SCAN+rVV10 single point, 2 runs (9 atoms): 8 s (168 k-points) and 8 s (63 k-points) on 4 vCPUs (AMD EPYC).", "Together these used 7.8 vCPU-hours.", "Its runs, timed or not, include those on the perfect crystal."]}}